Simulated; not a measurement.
{"film": "amorphous WO₃", "guest": "Be", "charge": "+2", "method": "Plane-wave PAW DFT in our DFT code, at Γ, in fixed periodic cells with one added atom of the guest. Many starts were proposed by a learned potential, and r²SCAN found every structure here, with a cutoff of 330 eV, coarse grids and a held total spin. Energies are single points at those structures, with a free spin and the program's search for lower electronic states, in r²SCAN, r²SCAN+rVV10 and PBEsol at 570 eV, and in HSE06 and DD-PBE0 at 510 eV. (The cutoffs are smooth, and the program's warnings quote their upper ends, 10% higher.) Another method may prefer another site, spin or path than r²SCAN's. DD-PBE0 is PBE0 with 1/ε∞ of exact exchange, here 0.29. A full shell with a wide gap was tested for a magnetic state only in r²SCAN. There is no spin–orbit coupling, and no thermal or zero-point term. A cell's highest filled and lowest empty Kohn–Sham levels are given where they lie at the guest, shifted for its images, which can put them outside the gap.", "cells": "The film is modelled by 6 periodic cells, with no surface, which were chosen from 7 for a low energy and a wide gap. First the learned potential PET-MAD-S 1.6 quenched them from the melt at a median rate of about 70 K/ps, with springs to keep hot anions from pairing. r²SCAN, in an earlier build of our DFT code, then aged each by keeping whichever of over 100 local disturbances lowered it, and r²SCAN+rVV10 relaxed it to zero stress. The cells that are wide enough to use are open ones, with large voids and many terminal O. This record uses 2 of them.", "check_against_measurements": "This film and charge haven't been checked. In the method's main check, which it missed, singly charged ions' barriers in SiO₂ and As₂Se₃ were about a quarter too low. Six looser comparisons were from 56% too low to 31% too high, and four disputed or doubtful measurements were missed by factors of 2 to 9.", "known_errors": "Cells' barriers scatter by a median 21% of their mean. A missed chain leaves a barrier too high, and a missed site too low. Searched twice as hard from another seed, 11 barriers under 2.8 eV moved by a mean of 7% (37% at worst). Higher ones are usually too high: 11 moved by a mean of 12% (39% at worst), mostly downwards. The RPA, at r²SCAN's structures, differed from 113 full shells' barriers by a mean of 4%, and VASP's r²SCAN from 14 barriers by 1%. In cells four times as large, 9 barriers at charge +1 moved by a mean of 1.4%, and 3 other saddles weren't found again. Real films have rarer and deeper traps, and other defects, than a few small cells do.", "film_alone": {"atoms_in_a_cell": {"O": 81, "W": 27}, "density_g_per_cm3": 5.0, "gap_at_Γ_eV": {"r²SCAN": 2.71, "r²SCAN+rVV10": 2.71, "PBEsol": 2.35, "HSE06": 3.7, "DD-PBE0": 4.81}}, "definitions": "A cell's barrier is the highest top on the lowest chain of hops found that takes the guest from its lowest site to a site at least 10 Å away, and counts from the lowest site. The search, in r²SCAN, pulled the guest from the low sites in many directions, ran elastic bands between some of them, converged the saddles that mattered, and relaxed to both sides of each. The other methods were run only at the first site and r²SCAN's one or two highest tops, so they can miss their own highest. It's that atom's own barrier, with no field and no other defect. The charge is the whole cell's, and the barrier has no correction for its images. The film's strain energy is that of its atoms as they stand, with the guest taken away, over the untouched film. Its lasting change compares the last site with the first, each emptied and relaxed. Two of the film's atoms count as bonded up to 0.33 Å over their covalent radii's sum, unless both are Si, Ge, B or P and they share two or more N, O or C neighbours. A bond is listed as broken or made only if their distance also changes by over 0.5 Å, and a metal's contacts with metals, Si or Ge aren't listed.", "this_charge's_mean_energy_over_the_stablest_at_mid-gap_eV": {"r²SCAN": 0.0, "HSE06": 0.0}, "mean_barrier_eV": {"r²SCAN+rVV10": 2.57, "PBEsol": 2.52, "HSE06": 2.79, "DD-PBE0": 2.84}, "methods_spread_percent_of_r²SCAN's": 12, "methods_agree_on_the_cells'_order": true, "rates": {"about": "log₁₀ of the rate a second of such a move, from each method's mean barrier, with an assumed prefactor of 10¹³ a second, no field, and the film and the charge unchanged. An error of 0.2 eV is 1.5 powers of ten at 400 °C.", "100 °C": {"r²SCAN": -22.3, "r²SCAN+rVV10": -21.7, "PBEsol": -21.0, "HSE06": -24.7, "DD-PBE0": -25.4, "r²SCAN's_slowest_and_fastest_cells": [-27.7, -16.9]}, "400 °C": {"r²SCAN": -6.5, "r²SCAN+rVV10": -6.2, "PBEsol": -5.9, "HSE06": -7.9, "DD-PBE0": -8.3, "r²SCAN's_slowest_and_fastest_cells": [-9.5, -3.5]}}, "by_cell": {"cell 1": {"search": "190 pulls and 6 bands met 130 sites and 16 converged saddles, in 8,558 force calls, of which the last 4,011 gained little or nothing.", "barrier_eV": {"r²SCAN": 2.21, "r²SCAN+rVV10": 2.17, "PBEsol": 2.11, "HSE06": 2.19, "DD-PBE0": 2.19}, "r²SCAN": {"lowest_site": {"film's_bonds_changed": {"broken": {"W–O": 8}, "made": {"W–O": 7}}, "neighbours_Å": "O 1.57, O 1.61, O 1.64, O 1.65", "guest's_Bader_charge_e": 1.76, "cell's_moment_μB": 0, "film's_strain_energy_eV": 1.55}, "highest_top": {"distance_from_the_lowest_site_Å": 9.9, "film's_bonds_changed_since_then": {"made": {"W–O": 1}}, "neighbours_Å": "O 1.53, O 1.58, O 1.63, O 1.88", "guest's_Bader_charge_e": 1.76, "cell's_moment_μB": 0, "film's_strain_energy_eV": 1.96, "atoms_within_3.6_Å_of_the_guest_xyz": "O 1.28 -0.57 0.63; O -1.54 -0.25 -0.24; O 0.13 1.52 -0.55; O 0.54 -0.58 -1.70; O -1.03 1.35 1.73; W -1.25 0.80 -2.01; W 2.28 -0.70 -1.16; O -1.21 -1.42 2.11; W -2.34 -0.28 1.58; O 2.12 1.78 1.15; W 1.46 2.81 -0.31; W 2.50 0.14 2.00; O 2.57 1.31 -1.38; O -2.36 2.13 -1.53"}, "hops": [{"top_eV": 1.91, "neighbours_at_the_top_Å": "O 1.59, O 1.59, O 1.63", "next_site_eV": 1.63, "neighbours_there_Å": "O 1.65, O 1.67, O 1.68, O 1.69", "guest_moves_Å": 1.9, "film's_largest_move_Å": 1.2}, {"top_eV": 2.05, "neighbours_at_the_top_Å": "O 1.60, O 1.62, O 1.63", "next_site_eV": 0.43, "neighbours_there_Å": "O 1.62, O 1.65, O 1.65, O 1.77", "guest_moves_Å": 3.4, "film's_largest_move_Å": 1.2, "lesser_sites_passed": 3}, {"top_eV": 0.75, "neighbours_at_the_top_Å": "O 1.56, O 1.56, O 1.62", "next_site_eV": 0.3, "neighbours_there_Å": "O 1.62, O 1.64, O 1.68, O 1.76", "guest_moves_Å": 1.8, "film's_largest_move_Å": 1.0}, {"top_eV": 1.09, "neighbours_at_the_top_Å": "O 1.53, O 1.62, O 1.63", "next_site_eV": 0.61, "neighbours_there_Å": "O 1.59, O 1.60, O 1.64, O 1.74", "guest_moves_Å": 2.1, "film's_largest_move_Å": 1.1, "lesser_sites_passed": 1}, {"top_eV": 1.59, "neighbours_at_the_top_Å": "O 1.58, O 1.61, O 1.64, O 2.02, O 2.07", "next_site_eV": 1.28, "neighbours_there_Å": "O 1.55, O 1.61, O 1.65, O 1.65", "guest_moves_Å": 2.4, "film's_largest_move_Å": 0.9, "lesser_sites_passed": 2}, {"top_eV": 2.21, "neighbours_at_the_top_Å": "O 1.53, O 1.58, O 1.63, O 1.88", "next_site_eV": 1.97, "neighbours_there_Å": "O 1.64, O 1.66, O 1.69, O 1.73", "guest_moves_Å": 1.7, "film's_largest_move_Å": 1.0, "lesser_sites_passed": 1}], "film's_bonds_changed_at_the_end": {"broken": {"W–O": 1}, "made": {"W–O": 1}}, "lasting_change_in_the_film_eV": 0.0}}, "cell 2": {"search": "12 paths that a learned potential proposed, 374 pulls and 15 bands met 346 sites and 74 converged saddles, in 27,041 force calls, of which the last 1,338 gained little or nothing.", "barrier_eV": {"r²SCAN+rVV10": 2.98, "PBEsol": 2.94, "HSE06": 3.38, "DD-PBE0": 3.48}, "r²SCAN": {"lowest_site": {"film's_bonds_changed": {"broken": {"W–O": 19}, "made": {"W–O": 13}}, "neighbours_Å": "O 1.60, O 1.62, O 1.62, O 1.66", "guest's_Bader_charge_e": 1.78, "cell's_moment_μB": 0, "film's_strain_energy_eV": 1.2, "atoms_within_3.6_Å_of_the_guest_xyz": "O 0.72 1.39 -0.31; O 0.64 -0.73 1.29; O -1.58 0.14 0.36; O 0.32 -0.97 -1.30; W 1.88 -1.10 -2.15; W 2.40 1.91 -0.53; O 2.89 0.18 -1.33; W -3.10 -0.67 0.51; W 1.36 -2.16 2.04; O -2.58 -2.38 0.15; O 2.12 -2.80 0.50"}, "highest_top": {"distance_from_the_lowest_site_Å": 0.7, "film's_bonds_changed_since_then": {"broken": {"W–O": 3}, "made": {"W–O": 6}}, "neighbours_Å": "O 1.50, O 1.58, O 2.08", "guest's_Bader_charge_e": 1.79, "cell's_moment_μB": 0, "film's_strain_energy_eV": 2.3, "atoms_within_3.6_Å_of_the_guest_xyz": "O 0.47 -0.87 1.13; O 0.91 0.80 -1.02; O -2.02 -0.48 0.19; W 0.98 -2.19 2.28; W 1.79 1.44 -2.49; O 1.70 3.08 0.66"}, "hops": [{"neighbours_at_the_top_Å": "O 1.50, O 1.58, O 2.08", "next_site_eV": 0.66, "neighbours_there_Å": "O 1.55, O 1.58, O 1.59", "guest_moves_Å": 2.8, "film's_largest_move_Å": 2.6}, {"top_eV": 2.92, "neighbours_at_the_top_Å": "O 1.49, O 1.50", "next_site_eV": 2.07, "neighbours_there_Å": "O 1.58, O 1.60, O 1.61", "guest_moves_Å": 2.2, "film's_largest_move_Å": 1.6}, {"top_eV": 2.74, "neighbours_at_the_top_Å": "O 1.48, O 1.48", "next_site_eV": 2.45, "neighbours_there_Å": "O 1.50, O 1.61, O 1.64", "guest_moves_Å": 1.6, "film's_largest_move_Å": 1.3, "lesser_sites_passed": 1}, {"top_eV": 2.86, "neighbours_at_the_top_Å": "O 1.52, O 1.61, O 1.77", "next_site_eV": 1.32, "neighbours_there_Å": "O 1.56, O 1.57, O 1.58", "guest_moves_Å": 3.7, "film's_largest_move_Å": 3.2, "lesser_sites_passed": 1}, {"top_eV": 2.54, "neighbours_at_the_top_Å": "O 1.51, O 1.63, O 1.64, O 1.97", "next_site_eV": 0.62, "neighbours_there_Å": "O 1.60, O 1.65, O 1.66, O 1.68", "guest_moves_Å": 4.2, "film's_largest_move_Å": 2.1, "lesser_sites_passed": 3}, {"top_eV": 1.92, "top_is": "the highest point of a pull or a band, as no saddle converged", "neighbours_at_the_top_Å": "O 1.55, O 1.60, O 1.64", "next_site_eV": 1.02, "neighbours_there_Å": "O 1.61, O 1.65, O 1.71, O 1.73", "guest_moves_Å": 1.8, "film's_largest_move_Å": 2.6}], "film's_bonds_changed_at_the_end": {"broken": {"W–O": 4}, "made": {"W–O": 7}}, "lasting_change_in_the_film_eV": -0.73}}}, "doubts": ["Some of these results are doubtful; see the notes after them."], "notes_on_the_results": {"doubts": ["The search in cell 2 was still finding lower chains or sites near its end."]}, "run_times": ["further relaxations at one charge, in r²SCAN at the searches' cutoff, in our DFT code, 2 runs (109 atoms): 142 to 156 s each on one H100.", "a stretch of the search for hops, in r²SCAN at the searches' cutoff, in our DFT code, 5 runs (109 atoms): 396 to 1,055 s each on one H100.", "single points in r²SCAN, with the search for lower states, in our DFT code, 8 runs (108 to 109 atoms): 346 to 975 s each on 8 vCPUs (AMD EPYC 9755).", "single points in r²SCAN, then r²SCAN+rVV10, then PBEsol, with the search for lower states, in our DFT code, 6 runs (109 atoms): 229 to 341 s each on 8 vCPUs (AMD EPYC 9755).", "single points in HSE06, then DD-PBE0, with the search for lower states, in our DFT code, 6 runs (109 atoms): 21 to 38 s each on one H100.", "relaxations of the film with the guest taken out, in r²SCAN at the searches' cutoff, in our DFT code, 2 runs (108 atoms): 448 to 667 s each on 4 vCPUs (AMD EPYC 9755).", "searches for saddles and their ends with a learned potential, and not DFT, 2 runs (109 atoms): 609 to 646 s each on one shared H100.", "saddles from proposed paths, in r²SCAN at the searches' cutoff, in our DFT code (109 atoms): 405 s on one H100.", "bands that could complete a lower chain, in r²SCAN at the searches' cutoff, in our DFT code, 2 runs (109 atoms): 35 to 47 s each on one H100."]}